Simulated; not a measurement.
{"material": "CuAl₂ on β-Ga₂O₃(001)", "family": "contacts to zinc oxide and gallium oxide", "design": {"semiconductor": "beta-Ga2O3", "face": "(001)", "contact": "CuAl2"}, "name": "CuAl₂ on β-Ga₂O₃(001)", "semiconductor": "beta-Ga2O3", "semiconductor_face": "(001)", "contact": "CuAl2", "contact_structure": "relaxed from COD 9012196", "contact_space_group": "I4/mcm", "spin": "none, so any magnetic order is left out", "terminating_element": null, "segregated_element": null, "method": "Periodic cells of alternating semiconductor and contact, each with two interfaces and its own orientation of the contact, which takes the strain. The learned potential PET-MAD chose each cell's endings and arrangement. The DFT code then relaxed all but the semiconductor's middle in r²SCAN (PAW, 480 eV). A barrier joins r²SCAN's Fermi level to the bulk's HSE06 band edges through the electrostatic potential in that middle. It and the interface energy are means of the cell's two interfaces. The interface energy is against the bulk semiconductor and the strained contact, whose strain energy is the learned potential's, at the chemical potentials given, which are in the middle of any range that is left free, and against the pure element for any added atoms. That with no reservoir has each cell at the potentials that favour it least, of those that the two crystals allow. A relaxation has settled once its forces are under 0.12 eV/Å and the next step promises under 0.03 eV, or once they are under 0.35 eV/Å and two steps have gained under 0.03 eV.", "check_against_measurements": {"summary": "This method failed its comparison with measurements on such contacts. Against published electron barriers of 28 contacts on ZnO and β-Ga₂O₃, it was 0.57 eV off (root mean square), and 0.28 eV too low on average. The difference between two contacts was 0.75 eV off, which is worse than the 0.25 eV of predicting none, as it makes barriers vary with the metal far more than measured ones do. Compounds and interface energies are unchecked. That comparison came before the search was made to favour stoichiometric faces, and a rerun of most of its cases was still worse than predicting none. The calculated gaps of ZnO and β-Ga₂O₃ are only 2.50 and 4.19 eV, against a measured 3.35 (as quoted in Allen's thesis, University of Canterbury, 2008) and 4.88 (as quoted by Mock et al., Physical Review B 96, 245205, 2017), so hole barriers are probably too low. So these values are this method's, and aren't known to be a real contact's.", "properties": {}}, "notes": ["every interface is clean and at 0 K; the search lets the outer 3 to 4 Å of each crystal mix, which for a reactive metal can take up most or all of the contact, as that may be only 11 Å thick", "the search is short and can miss the lowest arrangement, and the barriers have no image lowering or band bending", "the k-mesh is shifted to leave out the zone's centre, so states at a band's very edge aren't sampled; a negative barrier means that the Fermi level lies in the band, and its size is rough", "in choosing the cells, any more or less O than a stoichiometric face has was priced at whichever end of the semiconductor's range of chemical potentials favours it least"], "caution": "Some of these results are doubtful; see the notes after them.", "electron_barrier_eV": -0.02, "hole_barrier_eV": 4.21, "hse06_band_gap_eV": 4.19, "interface_energy_J_per_m2": -2.64, "interface_energy_with_no_reservoir_J_per_m2": -0.51, "values_are": "means over the cells", "cells_without_a_result": 0, "barrier_standard_error_eV": 0.14, "barrier_standard_error_is": "from the 0.27 eV by which such a contact's cells usually scatter", "chemical_potentials_against_the_elements_eV": {"Ga": -2.61, "O": -1.74, "Cu": -0.24, "Al": -0.12}, "cells": [{"contact_face": "(100)", "contact_strains_percent": [2.1, -5.1], "area_angstrom2": 55.9, "formula": "Al40Cu16Ga48O82", "electron_barrier_eV": 0.01, "hole_barrier_eV": 4.18, "interface_energy_J_per_m2": -3.33, "k_mesh": [4, 4, 1], "largest_force_eV_per_angstrom": 0.028, "relaxation_settled": true, "thickest_mixed_layer_angstrom": 0.8, "contact_atoms": 56, "contact_atoms_over_3.6_angstrom_from_the_semiconductors": 27, "structure_from_the_learned_potential": {"lattice_angstrom": [[4.557, 6.128, 0.0], [-4.557, 6.128, 0.0], [-1.25, -4.116, 38.595]], "species": ["Al", "Al", "Al", "Al", "Cu", "Cu", "Cu", "Cu", "Al", "Al", "Al", "Al", "Al", "O", "O", "Al", "Al", "Al", "O", "O", "O", "O", "O", "O", "Ga", "Ga", "Ga", "O", "O", "O", "Ga", "Ga", "Ga", "O", "O", "O", "O", "O", "O", "Ga", "Ga", "Ga", "O", "O", "O", "Ga", "Ga", "Ga", "O", "O", "O", "O", "O", "O", "Ga", "Ga", "Ga", "O", "O", "O", "Ga", "Ga", "Ga", "O", "O", "O", "O", "O", "O", "Ga", "Ga", "Ga", "O", "O", "O", "Ga", "Ga", "Ga", "O", "O", "O", "O", "O", "O", "Ga", "Ga", "Ga", "O", "O", "O", "Ga", "Ga", "Ga", "O", "O", "O", "O", "O", "O", "Ga", "Ga", "Ga", "O", "O", "O", "Ga", "Ga", "Ga", "O", "O", "O", "O", "O", "O", "Ga", "Ga", "Ga", "O", "O", "O", "Ga", "Ga", "Ga", "O", "O", "O", "O", "O", "O", "Ga", "Ga", "Ga", "O", "O", "O", "Ga", "Ga", "Ga", "O", "O", "O", "O", "O", "O", "Al", "Al", "Al", "O", "O", "Al", "Al", "Al", "Al", "Al", "Cu", "Cu", "Cu", "Cu", "Al", "Al", "Al", "Al", "Al", "Al", "Al", "Al", "Cu", "Cu", "Cu", "Cu", "Al", "Al", "Al", "Al", "Al", "Al", "Al", "Al", "Cu", "Cu", "Cu", "Cu", "Al", "Al", "Al", "Al"], "cartesian_positions_angstrom": [[3.556, 7.031, -15.837], [1.286, 2.905, -15.846], [-0.968, 7.028, -15.815], [1.196, 9.162, -15.738], [-2.107, 5.011, -14.747], [2.496, 4.949, -14.736], [0.184, 4.944, -14.596], [0.18, 11.252, -14.508], [-1.165, 2.851, -14.023], [1.323, 7.085, -14.028], [-3.047, 7.115, -13.965], [-0.406, 9.096, -13.38], [1.384, 3.344, -13.1], [-1.923, 8.221, -12.949], [0.062, 1.936, -12.902], [3.424, 6.591, -12.563], [-3.075, 4.956, -12.129], [-0.084, 5.31, -12.069], [0.216, 9.848, -11.846], [-1.498, 4.161, -11.749], [1.255, 4.204, -11.605], [3.118, 6.305, -10.85], [-3.08, 6.102, -10.771], [-0.041, 6.371, -10.703], [-0.005, 9.356, -10.05], [-1.487, 3.306, -10.041], [1.501, 3.331, -9.988], [-1.568, 8.443, -9.946], [0.013, 2.296, -9.91], [1.565, 8.434, -9.9], [1.545, 6.557, -9.564], [0.004, 0.387, -9.555], [-1.559, 6.553, -9.522], [-0.022, 10.771, -8.863], [1.531, 4.733, -8.82], [-1.505, 4.685, -8.821], [3.055, 6.736, -8.171], [-3.048, 6.731, -8.161], [-0.008, 6.76, -8.136], [3.039, 4.858, -7.397], [-3.037, 4.842, -7.4], [-0.002, 4.888, -7.382], [-1.53, 9.058, -7.174], [0.006, 2.944, -7.171], [1.524, 9.056, -7.161], [3.047, 8.066, -6.817], [-3.044, 8.065, -6.805], [-0.004, 8.075, -6.8], [-1.528, 5.224, -6.267], [0.002, 11.336, -6.28], [1.524, 5.228, -6.265], [3.041, 7.613, -5.055], [-0.002, 7.616, -5.044], [-3.04, 7.608, -5.049], [-1.519, 4.751, -4.484], [0.0, 10.878, -4.484], [1.519, 4.751, -4.484], [-1.519, 9.885, -4.196], [0.0, 3.757, -4.196], [1.519, 9.885, -4.196], [-1.519, 7.976, -3.866], [0.0, 1.848, -3.866], [1.519, 7.976, -3.866], [-1.519, 6.085, -3.178], [0.0, 12.213, -3.178], [1.519, 6.085, -3.178], [3.038, 8.141, -2.462], [0.0, 8.141, -2.462], [-3.038, 8.141, -2.462], [3.038, 6.251, -1.775], [0.0, 6.251, -1.775], [-3.038, 6.251, -1.775], [3.038, 4.341, -1.445], [0.0, 4.341, -1.445], [-3.038, 4.341, -1.445], [-1.519, 3.348, -1.156], [0.0, 9.476, -1.156], [1.519, 3.348, -1.156], [-1.519, 6.604, -0.616], [0.0, 0.476, -0.616], [1.519, 6.604, -0.616], [-1.519, 2.88, 0.616], [0.0, 9.008, 0.616], [1.519, 2.88, 0.616], [-1.519, 6.136, 1.156], [0.0, 0.008, 1.156], [1.519, 6.136, 1.156], [3.038, 5.143, 1.445], [0.0, 5.143, 1.445], [-3.038, 5.143, 1.445], [-1.519, 9.361, 1.775], [0.0, 3.233, 1.775], [1.519, 9.361, 1.775], [-1.519, 7.471, 2.462], [0.0, 1.343, 2.462], [1.519, 7.471, 2.462], [-1.519, 3.399, 3.178], [0.0, 9.527, 3.178], [1.519, 3.399, 3.178], [3.038, 7.636, 3.866], [0.0, 7.636, 3.866], [-3.038, 7.636, 3.866], [3.038, 5.727, 4.196], [0.0, 5.727, 4.196], [-3.038, 5.727, 4.196], [-1.519, 4.734, 4.484], [0.0, 10.861, 4.484], [1.519, 4.734, 4.484], [-1.518, 8.002, 5.049], [0.0, 1.875, 5.046], [1.519, 8.002, 5.049], [-1.516, 4.271, 6.275], [0.0, 10.397, 6.274], [1.516, 4.271, 6.275], [0.002, 1.408, 6.8], [1.522, 7.545, 6.806], [-1.517, 7.545, 6.806], [-3.034, 6.551, 7.161], [3.038, 6.551, 7.161], [0.002, 6.566, 7.191], [-3.035, 4.63, 7.396], [3.034, 4.63, 7.396], [-0.0, 4.638, 7.404], [1.52, 8.87, 8.152], [-1.518, 8.87, 8.153], [0.001, 2.731, 8.147], [0.001, 10.938, 8.829], [1.493, 4.803, 8.836], [-1.49, 4.804, 8.837], [1.509, 2.925, 9.52], [-1.506, 2.924, 9.519], [0.001, 9.083, 9.536], [3.028, 7.142, 9.912], [-3.026, 7.143, 9.914], [0.001, 7.2, 10.017], [0.001, 0.054, 10.055], [1.504, 6.167, 10.075], [-1.503, 6.168, 10.076], [1.55, 9.446, 10.708], [-1.548, 9.449, 10.709], [0.0, 3.151, 10.765], [-1.486, 5.411, 11.795], [1.49, 5.411, 11.795], [0.004, 11.437, 11.811], [-2.905, 4.341, 12.133], [2.912, 4.344, 12.134], [0.005, 2.654, 12.437], [3.34, 7.498, 12.741], [-3.327, 7.503, 12.74], [0.002, 5.684, 12.882], [0.013, 8.358, 13.165], [0.01, 0.171, 13.467], [2.338, 8.033, 14.102], [-2.316, 8.034, 14.095], [-1.101, 4.055, 14.583], [1.125, 4.061, 14.582], [-1.134, 10.205, 14.573], [1.158, 10.206, 14.572], [-2.272, 6.02, 15.718], [2.297, 6.019, 15.728], [0.013, 8.113, 15.815], [0.007, 1.871, 15.782], [0.01, 4.94, 16.759], [0.012, 11.037, 16.76], [2.327, 9.208, 16.779], [-2.308, 9.203, 16.772], [-3.409, 7.023, 17.788], [1.155, 7.044, 17.76], [-1.132, 7.039, 17.758], [3.43, 7.027, 17.809], [0.015, 9.138, 18.659], [0.005, 3.018, 18.68], [-2.257, 4.948, 18.693], [2.284, 4.942, 18.679], [-2.266, 8.014, 19.837], [2.291, 7.995, 19.873], [0.013, 12.194, 19.866], [0.012, 6.069, 19.843], [-1.122, 3.984, 20.817], [-1.128, 10.092, 20.737], [1.148, 3.976, 20.771], [1.156, 10.078, 20.729], [2.309, 6.073, 21.768], [-2.263, 6.113, 21.73], [0.043, 1.822, 21.792], [0.014, 7.962, 21.752]]}, "structure_relaxed_in_r2scan": {"lattice_angstrom": [[4.557, 6.128, 0.0], [-4.557, 6.128, 0.0], [-1.302, -4.165, 38.616]], "species": ["Al", "Al", "Al", "Al", "Cu", "Cu", "Cu", "Cu", "Al", "Al", "Al", "Al", "Al", "O", "O", "Al", "Al", "Al", "O", "O", "O", "O", "O", "O", "Ga", "Ga", "Ga", "O", "O", "O", "Ga", "Ga", "Ga", "O", "O", "O", "O", "O", "O", "Ga", "Ga", "Ga", "O", "O", "O", "Ga", "Ga", "Ga", "O", "O", "O", "O", "O", "O", "Ga", "Ga", "Ga", "O", "O", "O", "Ga", "Ga", "Ga", "O", "O", "O", "O", "O", "O", "Ga", "Ga", "Ga", "O", "O", "O", "Ga", "Ga", "Ga", "O", "O", "O", "O", "O", "O", "Ga", "Ga", "Ga", "O", "O", "O", "Ga", "Ga", "Ga", "O", "O", "O", "O", "O", "O", "Ga", "Ga", "Ga", "O", "O", "O", "Ga", "Ga", "Ga", "O", "O", "O", "O", "O", "O", "Ga", "Ga", "Ga", "O", "O", "O", "Ga", "Ga", "Ga", "O", "O", "O", "O", "O", "O", "Ga", "Ga", "Ga", "O", "O", "O", "Ga", "Ga", "Ga", "O", "O", "O", "O", "O", "O", "Al", "Al", "Al", "O", "O", "Al", "Al", "Al", "Al", "Al", "Cu", "Cu", "Cu", "Cu", "Al", "Al", "Al", "Al", "Al", "Al", "Al", "Al", "Cu", "Cu", "Cu", "Cu", "Al", "Al", "Al", "Al", "Al", "Al", "Al", "Al", "Cu", "Cu", "Cu", "Cu", "Al", "Al", "Al", "Al"], "cartesian_positions_angstrom": [[3.578, 7.042, -15.868], [1.304, 2.916, -15.839], [-0.952, 7.106, -15.794], [1.239, 9.19, -15.721], [-2.097, 5.049, -14.7], [2.509, 4.976, -14.731], [0.183, 4.977, -14.594], [0.185, 11.278, -14.478], [-1.083, 2.854, -14.09], [1.325, 7.097, -14.03], [-3.043, 7.164, -13.94], [-0.387, 9.09, -13.383], [1.421, 3.401, -13.125], [-1.91, 8.253, -12.89], [0.052, 1.944, -12.876], [3.416, 6.592, -12.589], [-3.08, 4.975, -12.158], [-0.103, 5.321, -12.124], [0.221, 9.854, -11.822], [-1.514, 4.198, -11.685], [1.244, 4.215, -11.592], [3.113, 6.325, -10.827], [-3.089, 6.103, -10.736], [-0.047, 6.345, -10.687], [-0.009, 9.354, -10.064], [-1.501, 3.304, -10.055], [1.494, 3.328, -10.019], [-1.572, 8.446, -9.878], [0.004, 2.31, -9.83], [1.555, 8.435, -9.821], [1.549, 6.542, -9.614], [-0.002, 0.393, -9.562], [-1.566, 6.54, -9.546], [-0.024, 10.762, -8.833], [1.529, 4.722, -8.806], [-1.514, 4.672, -8.786], [3.056, 6.728, -8.142], [-3.053, 6.725, -8.135], [-0.021, 6.749, -8.112], [3.036, 4.861, -7.413], [-3.039, 4.844, -7.411], [-0.006, 4.894, -7.398], [-1.531, 9.067, -7.107], [0.002, 2.953, -7.101], [1.518, 9.063, -7.09], [3.043, 8.064, -6.822], [-3.046, 8.063, -6.811], [-0.007, 8.068, -6.805], [-1.53, 5.227, -6.248], [0.0, 11.336, -6.262], [1.522, 5.226, -6.251], [3.04, 7.623, -5.034], [-0.002, 7.625, -5.023], [-3.04, 7.62, -5.029], [-1.519, 4.751, -4.484], [0.0, 10.878, -4.484], [1.519, 4.751, -4.484], [-1.519, 9.885, -4.196], [0.0, 3.757, -4.196], [1.519, 9.885, -4.196], [-1.519, 7.976, -3.866], [0.0, 1.848, -3.866], [1.519, 7.976, -3.866], [-1.519, 6.085, -3.178], [0.0, 12.213, -3.178], [1.519, 6.085, -3.178], [3.038, 8.141, -2.462], [0.0, 8.141, -2.462], [-3.038, 8.141, -2.462], [3.038, 6.251, -1.775], [0.0, 6.251, -1.775], [-3.038, 6.251, -1.775], [3.038, 4.341, -1.445], [0.0, 4.341, -1.445], [-3.038, 4.341, -1.445], [-1.519, 3.348, -1.156], [0.0, 9.476, -1.156], [1.519, 3.348, -1.156], [-1.519, 6.604, -0.616], [0.0, 0.476, -0.616], [1.519, 6.604, -0.616], [-1.519, 2.88, 0.616], [0.0, 9.008, 0.616], [1.519, 2.88, 0.616], [-1.519, 6.136, 1.156], [0.0, 0.008, 1.156], [1.519, 6.136, 1.156], [3.038, 5.143, 1.445], [0.0, 5.143, 1.445], [-3.038, 5.143, 1.445], [-1.519, 9.361, 1.775], [0.0, 3.233, 1.775], [1.519, 9.361, 1.775], [-1.519, 7.471, 2.462], [0.0, 1.343, 2.462], [1.519, 7.471, 2.462], [-1.519, 3.399, 3.178], [0.0, 9.527, 3.178], [1.519, 3.399, 3.178], [3.038, 7.636, 3.866], [0.0, 7.636, 3.866], [-3.038, 7.636, 3.866], [3.038, 5.727, 4.196], [0.0, 5.727, 4.196], [-3.038, 5.727, 4.196], [-1.519, 4.734, 4.484], [0.0, 10.861, 4.484], [1.519, 4.734, 4.484], [-1.518, 7.991, 5.026], [0.0, 1.864, 5.025], [1.52, 7.991, 5.026], [-1.514, 4.267, 6.256], [0.003, 10.394, 6.255], [1.519, 4.267, 6.255], [0.003, 1.409, 6.803], [1.522, 7.548, 6.808], [-1.516, 7.548, 6.808], [-3.033, 6.542, 7.09], [3.038, 6.542, 7.09], [0.003, 6.556, 7.114], [-3.031, 4.626, 7.41], [3.038, 4.626, 7.41], [0.004, 4.632, 7.415], [1.525, 8.875, 8.124], [-1.515, 8.874, 8.125], [0.005, 2.735, 8.122], [0.006, 10.95, 8.794], [1.495, 4.811, 8.805], [-1.483, 4.812, 8.806], [1.519, 2.925, 9.539], [-1.502, 2.925, 9.537], [0.008, 9.09, 9.557], [3.032, 7.132, 9.844], [-3.014, 7.131, 9.846], [0.008, 7.19, 9.936], [0.008, 0.054, 10.068], [1.513, 6.161, 10.098], [-1.496, 6.16, 10.102], [1.559, 9.472, 10.669], [-1.541, 9.471, 10.673], [0.009, 3.114, 10.74], [-1.476, 5.366, 11.768], [1.497, 5.366, 11.762], [0.012, 11.44, 11.757], [-2.918, 4.31, 12.172], [2.938, 4.313, 12.175], [0.012, 2.684, 12.468], [3.34, 7.526, 12.735], [-3.312, 7.53, 12.736], [0.015, 5.656, 12.89], [0.017, 8.286, 13.203], [0.014, 0.173, 13.454], [2.366, 8.016, 14.139], [-2.339, 8.02, 14.141], [-1.098, 4.051, 14.624], [1.123, 4.056, 14.618], [-1.139, 10.188, 14.557], [1.161, 10.188, 14.551], [-2.286, 6.001, 15.746], [2.304, 6.008, 15.748], [0.012, 8.073, 15.821], [0.004, 1.861, 15.802], [0.012, 4.935, 16.78], [0.01, 11.03, 16.77], [2.313, 9.214, 16.794], [-2.294, 9.199, 16.783], [-3.413, 7.02, 17.791], [1.153, 7.044, 17.774], [-1.138, 7.042, 17.782], [3.428, 7.026, 17.825], [0.003, 9.112, 18.682], [-0.002, 3.017, 18.718], [-2.267, 4.946, 18.72], [2.28, 4.94, 18.703], [-2.288, 8.0, 19.856], [2.294, 7.995, 19.888], [0.003, 12.213, 19.9], [0.006, 6.066, 19.835], [-1.141, 3.99, 20.844], [-1.142, 10.078, 20.751], [1.13, 3.98, 20.774], [1.136, 10.072, 20.746], [2.272, 6.073, 21.789], [-2.288, 6.092, 21.781], [-0.01, 1.825, 21.825], [0.004, 7.955, 21.801]]}}, {"contact_face": "(101)", "contact_strains_percent": [5.5, 2.1], "area_angstrom2": 74.5, "formula": "Al46Cu21Ga64O107", "electron_barrier_eV": -0.02, "hole_barrier_eV": 4.21, "interface_energy_J_per_m2": -2.69, "rough_electron_barriers_at_the_semiconductors_upper_and_lower_faces_from_the_field_in_its_middle_eV": [-0.16, 0.12], "k_mesh": [4, 2, 1], "largest_force_eV_per_angstrom": 0.099, "relaxation_settled": true, "thickest_mixed_layer_angstrom": 1.2, "contact_atoms": 67, "contact_atoms_over_3.6_angstrom_from_the_semiconductors": 35, "structure_from_the_learned_potential": {"lattice_angstrom": [[-1.519, 6.128, 0.0], [-12.153, 0.0, 0.0], [-2.897, 1.748, 37.957]], "species": ["Cu", "Cu", "Cu", "Al", "Al", "Al", "Al", "Al", "Cu", "Cu", "Cu", "Al", "O", "Al", "O", "Al", "Al", "Al", "O", "Al", "Al", "Al", "O", "O", "O", "O", "O", "O", "O", "Ga", "Ga", "Ga", "Ga", "O", "O", "O", "Ga", "Ga", "Ga", "Ga", "O", "O", "O", "O", "O", "O", "O", "O", "Ga", "Ga", "Ga", "Ga", "O", "O", "O", "O", "Ga", "Ga", "Ga", "Ga", "O", "O", "O", "O", "O", "O", "O", "O", "Ga", "Ga", "Ga", "Ga", "O", "O", "O", "O", "Ga", "Ga", "Ga", "Ga", "O", "O", "O", "O", "O", "O", "O", "O", "Ga", "Ga", "Ga", "Ga", "O", "O", "O", "O", "Ga", "Ga", "Ga", "Ga", "O", "O", "O", "O", "O", "O", "O", "O", "Ga", "Ga", "Ga", "Ga", "O", "O", "O", "O", "Ga", "Ga", "Ga", "Ga", "O", "O", "O", "O", "O", "O", "O", "O", "Ga", "Ga", "Ga", "Ga", "O", "O", "O", "O", "Ga", "Ga", "Ga", "Ga", "O", "O", "O", "O", "O", "O", "O", "O", "Ga", "Ga", "Ga", "Ga", "O", "O", "O", "O", "Ga", "Ga", "Ga", "Ga", "O", "O", "O", "O", "O", "O", "O", "O", "Ga", "Ga", "Ga", "Ga", "O", "O", "Ga", "O", "Ga", "Ga", "O", "Ga", "O", "O", "O", "O", "O", "O", "O", "Al", "Al", "O", "Al", "Al", "Al", "O", "O", "Al", "Cu", "Cu", "Al", "Al", "Al", "Cu", "Cu", "Cu", "Cu", "Al", "Al", "Al", "Al", "Al", "Al", "Cu", "Cu", "Cu", "Al", "Al", "Al", "Al", "Al", "Al", "Cu", "Cu", "Cu", "Al", "Al", "Al", "Al", "Al", "Al", "Cu", "Cu", "Cu", "Al", "Al", "Al", "Al", "Al", "Al"], "cartesian_positions_angstrom": [[-10.279, 3.929, -15.589], [-2.453, 5.8, -15.6], [-5.409, 1.504, -15.251], [-3.349, -0.126, -14.945], [-12.671, 4.375, -15.249], [-8.113, 2.938, -14.813], [-9.281, -0.034, -14.501], [-1.206, 1.992, -14.491], [-6.834, 4.941, -14.112], [-11.646, 0.393, -13.79], [-3.444, 1.96, -13.658], [-10.682, 2.713, -13.44], [-8.879, 2.542, -13.158], [-2.489, 4.154, -13.22], [-8.292, 0.016, -13.047], [-5.366, 3.414, -12.854], [-1.766, 0.453, -12.464], [-4.99, 0.59, -12.4], [-6.331, 1.856, -12.445], [-12.172, 5.138, -12.077], [-8.909, 4.883, -12.093], [-8.021, 1.464, -11.956], [-10.686, 3.958, -11.931], [-1.357, 3.992, -11.779], [-1.579, 0.223, -10.738], [-4.653, 0.232, -10.702], [-7.565, 0.101, -10.752], [-10.584, -0.015, -10.642], [-8.998, 2.134, -10.357], [-4.607, 3.457, -10.334], [-7.46, 3.682, -10.292], [-10.528, 3.188, -10.114], [-1.517, 3.269, -10.061], [-12.1, 2.281, -9.968], [-3.089, 2.386, -9.921], [-6.144, 2.458, -9.744], [-12.172, 0.394, -9.542], [-3.094, 0.484, -9.517], [-6.074, 0.576, -9.41], [-9.111, 0.341, -9.435], [-4.565, 4.734, -8.878], [-10.539, 4.575, -8.893], [-1.51, 4.668, -8.838], [-7.588, 4.773, -8.781], [-1.497, 0.63, -8.154], [-10.599, 0.589, -8.136], [-7.641, 0.619, -8.128], [-4.552, 0.66, -8.096], [-3.063, 4.854, -7.438], [-6.071, 4.861, -7.421], [-9.085, 4.82, -7.408], [-12.177, 4.816, -7.383], [-9.117, 2.891, -7.256], [-12.149, 2.904, -7.181], [-3.018, 2.948, -7.14], [-6.079, 2.961, -7.071], [-1.521, 1.93, -6.799], [-7.589, 1.962, -6.801], [-10.628, 1.93, -6.802], [-4.548, 1.992, -6.781], [-1.527, 5.215, -6.276], [-10.632, 5.159, -6.297], [-7.604, 5.215, -6.261], [-4.553, 5.219, -6.277], [-10.63, 1.481, -5.047], [-7.61, 1.479, -5.047], [-4.553, 1.48, -5.035], [-1.512, 1.48, -5.041], [-1.519, 4.751, -4.484], [-10.634, 4.751, -4.484], [-7.596, 4.751, -4.484], [-4.557, 4.751, -4.484], [-12.153, 3.757, -4.196], [-9.115, 3.757, -4.196], [-6.076, 3.757, -4.196], [-3.038, 3.757, -4.196], [-12.153, 1.848, -3.866], [-9.115, 1.848, -3.866], [-6.076, 1.848, -3.866], [-3.038, 1.848, -3.866], [-1.519, 6.085, -3.178], [-10.634, 6.085, -3.178], [-7.596, 6.085, -3.178], [-4.557, 6.085, -3.178], [-10.634, 2.013, -2.462], [-7.596, 2.013, -2.462], [-4.557, 2.013, -2.462], [-1.519, 2.013, -2.462], [-10.634, 0.123, -1.775], [-7.596, 0.123, -1.775], [-4.557, 0.123, -1.775], [-1.519, 0.123, -1.775], [-12.153, 4.341, -1.445], [-9.115, 4.341, -1.445], [-6.076, 4.341, -1.445], [-3.038, 4.341, -1.445], [-10.634, 3.348, -1.156], [-7.596, 3.348, -1.156], [-4.557, 3.348, -1.156], [-1.519, 3.348, -1.156], [-12.153, 0.476, -0.616], [-9.115, 0.476, -0.616], [-6.076, 0.476, -0.616], [-3.038, 0.476, -0.616], [-10.634, 2.88, 0.616], [-7.596, 2.88, 0.616], [-4.557, 2.88, 0.616], [-1.519, 2.88, 0.616], [-12.153, 0.008, 1.156], [-9.115, 0.008, 1.156], [-6.076, 0.008, 1.156], [-3.038, 0.008, 1.156], [-12.153, 5.143, 1.445], [-9.115, 5.143, 1.445], [-6.076, 5.143, 1.445], [-3.038, 5.143, 1.445], [-12.153, 3.233, 1.775], [-9.115, 3.233, 1.775], [-6.076, 3.233, 1.775], [-3.038, 3.233, 1.775], [-12.153, 1.343, 2.462], [-9.115, 1.343, 2.462], [-6.076, 1.343, 2.462], [-3.038, 1.343, 2.462], [-10.634, 3.399, 3.178], [-7.596, 3.399, 3.178], [-4.557, 3.399, 3.178], [-1.519, 3.399, 3.178], [-10.634, 1.509, 3.866], [-7.596, 1.509, 3.866], [-4.557, 1.509, 3.866], [-1.519, 1.509, 3.866], [-12.153, 5.727, 4.196], [-9.115, 5.727, 4.196], [-6.076, 5.727, 4.196], [-3.038, 5.727, 4.196], [-10.634, 4.734, 4.484], [-7.596, 4.734, 4.484], [-4.557, 4.734, 4.484], [-1.519, 4.734, 4.484], [-12.156, 1.887, 5.031], [-9.111, 1.874, 5.047], [-6.077, 1.86, 5.052], [-3.038, 1.877, 5.045], [-10.617, 4.282, 6.274], [-7.607, 4.301, 6.291], [-4.566, 4.252, 6.256], [-1.515, 4.28, 6.281], [-12.17, 1.404, 6.776], [-9.102, 1.402, 6.799], [-3.041, 1.413, 6.801], [-6.067, 1.416, 6.82], [-10.642, 0.436, 7.136], [-1.524, 0.404, 7.135], [-4.551, 0.413, 7.186], [-7.588, 0.443, 7.21], [-3.048, 4.605, 7.386], [-12.143, 4.648, 7.395], [-6.083, 4.606, 7.406], [-9.109, 4.661, 7.436], [-12.157, 2.743, 8.097], [-6.097, 2.747, 8.131], [-3.052, 2.74, 8.14], [-9.081, 2.725, 8.15], [-4.55, 4.801, 8.783], [-10.639, 4.804, 8.797], [-1.506, 4.794, 8.899], [-7.662, 4.818, 8.944], [-10.637, 2.847, 9.35], [-4.569, 2.914, 9.472], [-1.462, 2.977, 9.627], [-7.707, 2.948, 9.67], [-1.521, 1.072, 9.824], [-10.569, 0.979, 9.864], [-3.051, 0.11, 9.915], [-4.605, 1.047, 9.971], [-12.146, 0.106, 10.049], [-10.626, 6.058, 10.15], [-7.628, 1.012, 10.204], [-7.614, 6.143, 10.255], [-6.095, 3.303, 10.629], [-12.024, 3.13, 10.733], [-3.011, 3.208, 10.759], [-9.331, 3.304, 10.772], [-4.457, 5.495, 11.624], [-10.979, 5.349, 11.876], [-1.597, 6.119, 11.918], [-10.724, 3.528, 11.908], [-5.777, 4.338, 11.97], [-7.244, 5.41, 12.001], [-3.063, 3.018, 12.496], [-3.216, 6.154, 12.743], [-12.229, 6.161, 12.877], [-4.8, 3.259, 13.009], [-2.351, 1.579, 13.124], [-7.722, 5.774, 13.704], [-10.286, 2.21, 14.095], [-2.156, 4.609, 14.349], [-4.524, 4.112, 14.596], [-12.245, 3.448, 14.765], [-8.065, 1.239, 14.777], [-2.629, 2.068, 15.136], [-5.835, 5.978, 15.248], [-7.231, 3.687, 15.175], [-11.755, 5.987, 15.223], [-9.666, 4.419, 15.218], [-0.483, 0.464, 15.634], [-5.406, 1.875, 15.782], [-2.827, 4.034, 16.725], [-7.715, 5.559, 16.841], [-10.477, 2.003, 16.66], [-0.958, 2.381, 17.006], [-5.56, 4.136, 16.979], [-8.596, 0.143, 17.066], [-3.023, 0.632, 17.235], [-7.652, 2.564, 17.449], [-12.128, 4.762, 17.4], [-0.44, 0.256, 18.391], [-4.995, 2.142, 18.502], [-9.506, 4.287, 18.678], [-11.511, 2.775, 18.872], [-4.033, 4.689, 18.756], [-7.076, 0.532, 18.969], [-1.975, 3.062, 19.181], [-6.552, 4.94, 19.276], [-9.594, 1.142, 19.21], [-12.028, 4.88, 20.305], [-2.969, 0.648, 20.111], [-7.484, 2.621, 20.403], [-10.136, 3.268, 21.0], [-2.488, 5.157, 20.529], [-5.474, 0.908, 20.714], [-12.188, 1.445, 20.804], [-4.531, 3.398, 20.835], [-8.988, 5.518, 21.349], [-9.654, 1.063, 21.986], [-1.795, 3.203, 21.952], [-6.398, 4.986, 22.163]]}, "structure_relaxed_in_r2scan": {"lattice_angstrom": [[-1.519, 6.128, 0.0], [-12.153, 0.0, 0.0], [-2.944, 1.615, 37.942]], "species": ["Cu", "Cu", "Cu", "Al", "Al", "Al", "Al", "Al", "Cu", "Cu", "Cu", "Al", "O", "Al", "O", "Al", "Al", "Al", "O", "Al", "Al", "Al", "O", "O", "O", "O", "O", "O", "O", "Ga", "Ga", "Ga", "Ga", "O", "O", "O", "Ga", "Ga", "Ga", "Ga", "O", "O", "O", "O", "O", "O", "O", "O", "Ga", "Ga", "Ga", "Ga", "O", "O", "O", "O", "Ga", "Ga", "Ga", "Ga", "O", "O", "O", "O", "O", "O", "O", "O", "Ga", "Ga", "Ga", "Ga", "O", "O", "O", "O", "Ga", "Ga", "Ga", "Ga", "O", "O", "O", "O", "O", "O", "O", "O", "Ga", "Ga", "Ga", "Ga", "O", "O", "O", "O", "Ga", "Ga", "Ga", "Ga", "O", "O", "O", "O", "O", "O", "O", "O", "Ga", "Ga", "Ga", "Ga", "O", "O", "O", "O", "Ga", "Ga", "Ga", "Ga", "O", "O", "O", "O", "O", "O", "O", "O", "Ga", "Ga", "Ga", "Ga", "O", "O", "O", "O", "Ga", "Ga", "Ga", "Ga", "O", "O", "O", "O", "O", "O", "O", "O", "Ga", "Ga", "Ga", "Ga", "O", "O", "O", "O", "Ga", "Ga", "Ga", "Ga", "O", "O", "O", "O", "O", "O", "O", "O", "Ga", "Ga", "Ga", "Ga", "O", "O", "Ga", "O", "Ga", "Ga", "O", "Ga", "O", "O", "O", "O", "O", "O", "O", "Al", "Al", "O", "Al", "Al", "Al", "O", "O", "Al", "Cu", "Cu", "Al", "Al", "Al", "Cu", "Cu", "Cu", "Cu", "Al", "Al", "Al", "Al", "Al", "Al", "Cu", "Cu", "Cu", "Al", "Al", "Al", "Al", "Al", "Al", "Cu", "Cu", "Cu", "Al", "Al", "Al", "Al", "Al", "Al", "Cu", "Cu", "Cu", "Al", "Al", "Al", "Al", "Al", "Al"], "cartesian_positions_angstrom": [[-10.262, 3.972, -15.577], [-2.396, 5.839, -15.659], [-5.366, 1.538, -15.231], [-3.305, -0.144, -14.904], [-12.657, 4.353, -15.239], [-8.112, 2.96, -14.835], [-9.302, -0.026, -14.457], [-1.205, 1.939, -14.483], [-6.84, 4.97, -14.055], [-11.642, 0.353, -13.784], [-3.431, 1.965, -13.657], [-10.664, 2.704, -13.466], [-8.853, 2.548, -13.166], [-2.42, 4.151, -13.23], [-8.343, 0.01, -12.985], [-5.303, 3.401, -12.885], [-1.853, 0.39, -12.468], [-4.976, 0.632, -12.399], [-6.329, 1.896, -12.396], [-12.163, 5.125, -12.087], [-8.79, 4.907, -12.142], [-8.011, 1.473, -11.954], [-10.699, 3.921, -11.94], [-1.362, 3.986, -11.742], [-1.593, 0.25, -10.72], [-4.667, 0.255, -10.679], [-7.534, 0.11, -10.733], [-10.594, -0.064, -10.615], [-9.028, 2.101, -10.346], [-4.635, 3.478, -10.356], [-7.504, 3.678, -10.282], [-10.532, 3.197, -10.157], [-1.53, 3.252, -10.056], [-12.097, 2.288, -9.908], [-3.114, 2.407, -9.847], [-6.172, 2.486, -9.695], [-12.179, 0.388, -9.564], [-3.11, 0.5, -9.521], [-6.087, 0.598, -9.417], [-9.11, 0.326, -9.455], [-4.575, 4.748, -8.839], [-10.54, 4.564, -8.879], [-1.521, 4.662, -8.812], [-7.591, 4.77, -8.742], [-1.494, 0.633, -8.128], [-10.593, 0.579, -8.118], [-7.65, 0.62, -8.109], [-4.568, 0.672, -8.075], [-3.067, 4.865, -7.45], [-6.073, 4.876, -7.432], [-9.085, 4.831, -7.412], [-12.178, 4.823, -7.397], [-9.119, 2.9, -7.202], [-12.148, 2.917, -7.122], [-3.02, 2.964, -7.074], [-6.083, 2.978, -7.014], [-1.523, 1.935, -6.798], [-7.588, 1.964, -6.803], [-10.631, 1.924, -6.81], [-4.552, 2.003, -6.782], [-1.524, 5.218, -6.259], [-10.633, 5.159, -6.281], [-7.608, 5.229, -6.239], [-4.555, 5.228, -6.256], [-10.63, 1.494, -5.031], [-7.608, 1.495, -5.029], [-4.554, 1.497, -5.016], [-1.514, 1.493, -5.021], [-1.519, 4.751, -4.484], [-10.634, 4.751, -4.484], [-7.596, 4.751, -4.484], [-4.557, 4.751, -4.484], [-12.153, 3.757, -4.196], [-9.115, 3.757, -4.196], [-6.076, 3.757, -4.196], [-3.038, 3.757, -4.196], [-12.153, 1.848, -3.866], [-9.115, 1.848, -3.866], [-6.076, 1.848, -3.866], [-3.038, 1.848, -3.866], [-1.519, 6.085, -3.178], [-10.634, 6.085, -3.178], [-7.596, 6.085, -3.178], [-4.557, 6.085, -3.178], [-10.634, 2.013, -2.462], [-7.596, 2.013, -2.462], [-4.557, 2.013, -2.462], [-1.519, 2.013, -2.462], [-10.634, 0.123, -1.775], [-7.596, 0.123, -1.775], [-4.557, 0.123, -1.775], [-1.519, 0.123, -1.775], [-12.153, 4.341, -1.445], [-9.115, 4.341, -1.445], [-6.076, 4.341, -1.445], [-3.038, 4.341, -1.445], [-10.634, 3.348, -1.156], [-7.596, 3.348, -1.156], [-4.557, 3.348, -1.156], [-1.519, 3.348, -1.156], [-12.153, 0.476, -0.616], [-9.115, 0.476, -0.616], [-6.076, 0.476, -0.616], [-3.038, 0.476, -0.616], [-10.634, 2.88, 0.616], [-7.596, 2.88, 0.616], [-4.557, 2.88, 0.616], [-1.519, 2.88, 0.616], [-12.153, 0.008, 1.156], [-9.115, 0.008, 1.156], [-6.076, 0.008, 1.156], [-3.038, 0.008, 1.156], [-12.153, 5.143, 1.445], [-9.115, 5.143, 1.445], [-6.076, 5.143, 1.445], [-3.038, 5.143, 1.445], [-12.153, 3.233, 1.775], [-9.115, 3.233, 1.775], [-6.076, 3.233, 1.775], [-3.038, 3.233, 1.775], [-12.153, 1.343, 2.462], [-9.115, 1.343, 2.462], [-6.076, 1.343, 2.462], [-3.038, 1.343, 2.462], [-10.634, 3.399, 3.178], [-7.596, 3.399, 3.178], [-4.557, 3.399, 3.178], [-1.519, 3.399, 3.178], [-10.634, 1.509, 3.866], [-7.596, 1.509, 3.866], [-4.557, 1.509, 3.866], [-1.519, 1.509, 3.866], [-12.153, 5.727, 4.196], [-9.115, 5.727, 4.196], [-6.076, 5.727, 4.196], [-3.038, 5.727, 4.196], [-10.634, 4.734, 4.484], [-7.596, 4.734, 4.484], [-4.557, 4.734, 4.484], [-1.519, 4.734, 4.484], [-12.156, 1.88, 5.013], [-9.111, 1.865, 5.031], [-6.078, 1.854, 5.038], [-3.038, 1.865, 5.031], [-10.615, 4.29, 6.26], [-7.604, 4.305, 6.279], [-4.57, 4.262, 6.248], [-1.516, 4.288, 6.269], [-12.17, 1.411, 6.776], [-9.103, 1.414, 6.806], [-3.043, 1.421, 6.81], [-6.065, 1.435, 6.831], [-10.641, 0.435, 7.077], [-1.524, 0.406, 7.081], [-4.555, 0.416, 7.137], [-7.586, 0.448, 7.164], [-3.05, 4.611, 7.399], [-12.143, 4.655, 7.404], [-6.086, 4.614, 7.428], [-9.104, 4.665, 7.444], [-12.148, 2.757, 8.069], [-6.088, 2.763, 8.132], [-3.059, 2.76, 8.117], [-9.081, 2.742, 8.13], [-4.554, 4.829, 8.776], [-10.636, 4.825, 8.778], [-1.5, 4.81, 8.873], [-7.659, 4.834, 8.916], [-10.633, 2.86, 9.35], [-4.571, 2.945, 9.511], [-1.46, 2.988, 9.636], [-7.708, 2.972, 9.715], [-1.525, 1.08, 9.758], [-10.566, 0.98, 9.792], [-3.054, 0.125, 9.958], [-4.614, 1.061, 9.914], [-12.149, 0.126, 10.053], [-10.635, 6.064, 10.168], [-7.633, 1.025, 10.156], [-7.614, 6.157, 10.258], [-6.096, 3.353, 10.652], [-12.013, 3.121, 10.701], [-3.01, 3.229, 10.727], [-9.338, 3.316, 10.745], [-4.464, 5.515, 11.638], [-11.012, 5.322, 11.845], [-1.594, 6.144, 11.889], [-10.723, 3.485, 11.944], [-5.79, 4.367, 12.053], [-7.276, 5.429, 11.968], [-3.007, 3.096, 12.496], [-3.207, 6.17, 12.781], [-12.249, 6.12, 12.904], [-4.755, 3.265, 12.994], [-2.309, 1.63, 13.061], [-7.76, 5.832, 13.688], [-10.357, 2.192, 14.079], [-2.126, 4.653, 14.333], [-4.455, 4.069, 14.602], [-12.265, 3.453, 14.802], [-8.126, 1.26, 14.701], [-2.597, 2.121, 15.122], [-5.866, 5.899, 15.179], [-7.217, 3.679, 15.097], [-11.772, 5.954, 15.228], [-9.678, 4.415, 15.188], [-0.507, 0.542, 15.566], [-5.464, 1.803, 15.706], [-2.716, 4.142, 16.7], [-7.711, 5.483, 16.826], [-10.47, 1.964, 16.657], [-0.983, 2.389, 17.015], [-5.531, 4.086, 16.93], [-8.58, 0.149, 17.031], [-3.032, 0.548, 17.156], [-7.631, 2.548, 17.448], [-12.103, 4.771, 17.478], [-0.453, 0.264, 18.377], [-4.987, 2.061, 18.456], [-9.492, 4.231, 18.658], [-11.501, 2.719, 18.855], [-4.021, 4.606, 18.716], [-7.067, 0.463, 18.948], [-1.994, 3.026, 19.165], [-6.541, 4.861, 19.231], [-9.577, 1.056, 19.21], [-12.044, 4.804, 20.314], [-2.981, 0.557, 20.061], [-7.463, 2.543, 20.414], [-10.107, 3.201, 20.99], [-2.5, 5.113, 20.495], [-5.495, 0.822, 20.705], [-12.186, 1.389, 20.81], [-4.529, 3.337, 20.799], [-9.022, 5.473, 21.394], [-9.673, 0.995, 22.02], [-1.818, 3.126, 21.952], [-6.403, 4.869, 22.131]]}}, {"contact_face": "(001)", "contact_strains_percent": [2.1, 1.3], "area_angstrom2": 74.5, "formula": "Al48Cu20Ga64O107", "electron_barrier_eV": -0.09, "hole_barrier_eV": 4.27, "interface_energy_J_per_m2": -2.45, "rough_electron_barriers_at_the_semiconductors_upper_and_lower_faces_from_the_field_in_its_middle_eV": [-0.19, 0.02], "k_mesh": [4, 2, 1], "largest_force_eV_per_angstrom": 0.063, "relaxation_settled": true, "thickest_mixed_layer_angstrom": 0.7, "contact_atoms": 68, "contact_atoms_over_3.6_angstrom_from_the_semiconductors": 37, "structure_from_the_learned_potential": {"lattice_angstrom": [[-6.077, 0.0, 0.0], [0.0, -12.256, 0.0], [-2.543, -0.919, 38.032]], "species": ["Al", "Al", "Al", "Al", "Al", "Al", "Al", "Al", "Cu", "Cu", "Cu", "Cu", "Al", "Al", "Al", "Al", "Al", "Al", "O", "Al", "Al", "O", "O", "O", "O", "O", "O", "O", "O", "Ga", "Ga", "Ga", "O", "Ga", "O", "O", "O", "Ga", "Ga", "Ga", "Ga", "O", "O", "O", "O", "O", "O", "O", "O", "Ga", "Ga", "Ga", "Ga", "O", "O", "O", "O", "Ga", "Ga", "Ga", "Ga", "O", "O", "O", "O", "O", "O", "O", "O", "Ga", "Ga", "Ga", "Ga", "O", "O", "O", "O", "Ga", "Ga", "Ga", "Ga", "O", "O", "O", "O", "O", "O", "O", "O", "Ga", "Ga", "Ga", "Ga", "O", "O", "O", "O", "Ga", "Ga", "Ga", "Ga", "O", "O", "O", "O", "O", "O", "O", "O", "Ga", "Ga", "Ga", "Ga", "O", "O", "O", "O", "Ga", "Ga", "Ga", "Ga", "O", "O", "O", "O", "O", "O", "O", "O", "Ga", "Ga", "Ga", "Ga", "O", "O", "O", "O", "Ga", "Ga", "Ga", "Ga", "O", "O", "O", "O", "O", "O", "O", "O", "Ga", "Ga", "Ga", "Ga", "O", "O", "O", "O", "Ga", "Ga", "Ga", "Ga", "O", "O", "O", "O", "O", "O", "O", "O", "Ga", "Ga", "Ga", "Ga", "O", "O", "O", "Ga", "Ga", "O", "Ga", "Ga", "O", "O", "O", "O", "O", "O", "O", "O", "Al", "Al", "Al", "Al", "O", "Al", "O", "Al", "Al", "Al", "Cu", "Cu", "Cu", "Cu", "Al", "Al", "Al", "Al", "Al", "Al", "Al", "Al", "Cu", "Cu", "Cu", "Cu", "Al", "Al", "Al", "Al", "Al", "Al", "Al", "Al", "Cu", "Cu", "Cu", "Cu", "Al", "Al", "Al", "Al", "Al", "Al", "Al", "Al", "Cu", "Cu", "Cu", "Cu"], "cartesian_positions_angstrom": [[-0.434, -2.313, -15.832], [-3.42, -3.438, -15.796], [-5.004, -11.363, -15.65], [-0.346, -8.394, -15.523], [-5.405, -5.274, -15.566], [-2.344, -6.465, -15.402], [-2.396, -0.353, -15.516], [-3.154, -9.278, -15.327], [-4.449, -1.491, -14.579], [-4.523, -7.144, -14.146], [-0.419, -0.354, -14.148], [-1.431, -4.497, -14.114], [-5.982, -2.854, -13.238], [-3.243, -3.096, -13.178], [-6.132, -8.69, -12.921], [-3.161, -9.749, -12.709], [-5.777, -5.573, -12.657], [-3.051, -5.727, -12.649], [-3.254, -11.523, -12.592], [-4.633, -0.526, -12.186], [-1.845, -0.347, -12.226], [-1.603, -8.972, -12.033], [-4.666, -9.057, -11.942], [-3.017, -1.822, -11.831], [0.145, -1.917, -11.701], [-5.998, -5.959, -10.908], [-2.955, -6.038, -10.883], [-4.65, -12.18, -10.531], [-1.547, -12.174, -10.563], [-1.563, -8.988, -10.107], [-4.63, -9.026, -10.042], [-2.974, -2.72, -10.098], [-4.475, -3.774, -10.037], [0.068, -2.76, -10.045], [-1.472, -3.763, -10.09], [-3.08, -9.96, -9.901], [-6.15, -9.956, -9.769], [-1.463, -5.688, -9.67], [-4.492, -5.694, -9.646], [-3.089, -11.838, -9.416], [-0.055, -11.854, -9.405], [-1.497, -7.55, -8.965], [-4.554, -7.556, -8.946], [-3.047, -1.465, -8.775], [-0.016, -1.484, -8.734], [-6.062, -5.506, -8.243], [-3.021, -5.517, -8.233], [-4.566, -11.642, -8.04], [-1.545, -11.651, -8.047], [-6.066, -7.372, -7.448], [-3.026, -7.37, -7.446], [-4.573, -1.304, -7.356], [-1.53, -1.307, -7.356], [-3.029, -9.284, -7.187], [-4.566, -3.239, -7.183], [-1.53, -3.244, -7.193], [-6.065, -9.276, -7.135], [-0.009, -4.223, -6.827], [-3.048, -4.223, -6.827], [-1.51, -10.272, -6.788], [-4.547, -10.271, -6.777], [-4.547, -7.027, -6.304], [-3.049, -0.947, -6.256], [-1.51, -7.03, -6.306], [-0.011, -0.929, -6.247], [-4.554, -10.761, -5.035], [-3.04, -4.658, -5.058], [-1.521, -10.757, -5.041], [-0.002, -4.659, -5.058], [-4.557, -7.505, -4.484], [-3.038, -1.377, -4.484], [-1.519, -7.505, -4.484], [0.0, -1.377, -4.484], [-4.557, -2.371, -4.196], [-3.038, -8.498, -4.196], [-1.519, -2.371, -4.196], [0.0, -8.498, -4.196], [-4.557, -4.28, -3.866], [-3.038, -10.408, -3.866], [-1.519, -4.28, -3.866], [0.0, -10.408, -3.866], [-4.557, -6.171, -3.178], [-3.038, -0.043, -3.178], [-1.519, -6.171, -3.178], [0.0, -0.043, -3.178], [-4.557, -10.242, -2.462], [-3.038, -4.115, -2.462], [-1.519, -10.242, -2.462], [0.0, -4.115, -2.462], [-4.557, -12.133, -1.775], [-3.038, -6.005, -1.775], [-1.519, -12.133, -1.775], [0.0, -6.005, -1.775], [-4.557, -1.787, -1.445], [-3.038, -7.915, -1.445], [-1.519, -1.787, -1.445], [0.0, -7.915, -1.445], [-4.557, -8.908, -1.156], [-3.038, -2.78, -1.156], [-1.519, -8.908, -1.156], [0.0, -2.78, -1.156], [-4.557, -5.652, -0.616], [-3.038, -11.78, -0.616], [-1.519, -5.652, -0.616], [0.0, -11.78, -0.616], [-4.557, -9.376, 0.616], [-3.038, -3.248, 0.616], [-1.519, -9.376, 0.616], [0.0, -3.248, 0.616], [-4.557, -6.119, 1.156], [-3.038, -12.247, 1.156], [-1.519, -6.119, 1.156], [0.0, -12.247, 1.156], [-4.557, -0.985, 1.445], [-3.038, -7.113, 1.445], [-1.519, -0.985, 1.445], [0.0, -7.113, 1.445], [-4.557, -2.894, 1.775], [-3.038, -9.022, 1.775], [-1.519, -2.894, 1.775], [0.0, -9.022, 1.775], [-4.557, -4.785, 2.462], [-3.038, -10.913, 2.462], [-1.519, -4.785, 2.462], [0.0, -10.913, 2.462], [-4.557, -8.857, 3.178], [-3.038, -2.729, 3.178], [-1.519, -8.857, 3.178], [0.0, -2.729, 3.178], [-4.557, -10.747, 3.866], [-3.038, -4.619, 3.866], [-1.519, -10.747, 3.866], [0.0, -4.619, 3.866], [-4.557, -0.401, 4.196], [-3.038, -6.529, 4.196], [-1.519, -0.401, 4.196], [0.0, -6.529, 4.196], [-4.557, -7.522, 4.484], [-3.038, -1.394, 4.484], [-1.519, -7.522, 4.484], [0.0, -1.394, 4.484], [-4.557, -4.257, 5.06], [-3.038, -10.374, 5.043], [-1.518, -4.25, 5.05], [-0.002, -10.381, 5.049], [-4.546, -7.96, 6.284], [-3.045, -1.88, 6.267], [-1.516, -7.973, 6.271], [-0.007, -1.855, 6.295], [-3.039, -10.84, 6.791], [-0.005, -10.853, 6.799], [-1.51, -4.713, 6.802], [-4.556, -4.723, 6.816], [-6.075, -5.705, 7.169], [-4.556, -11.838, 7.149], [-1.528, -11.842, 7.172], [-3.029, -5.684, 7.21], [-6.072, -7.622, 7.392], [-3.024, -7.609, 7.398], [-4.56, -1.499, 7.4], [-1.535, -1.513, 7.405], [-6.064, -9.508, 8.118], [-3.02, -9.501, 8.12], [-1.521, -3.406, 8.169], [-4.572, -3.393, 8.175], [-3.06, -1.367, 8.797], [-1.505, -7.451, 8.825], [-4.538, -7.446, 8.879], [-0.003, -1.298, 8.928], [-4.51, -9.311, 9.492], [-1.487, -9.318, 9.501], [-3.112, -3.245, 9.536], [-0.034, -3.193, 9.547], [-4.499, -11.191, 9.839], [-6.03, -5.116, 9.934], [-1.52, -11.203, 9.902], [-3.014, 0.041, 9.947], [-1.49, -6.101, 10.062], [-3.05, -5.148, 10.065], [-6.042, -12.118, 10.1], [-4.549, -6.171, 10.21], [-6.022, -9.02, 10.679], [-2.974, -8.996, 10.712], [-1.61, -2.851, 10.703], [-4.65, -2.893, 10.815], [-1.13, -6.759, 11.792], [-3.135, -0.673, 11.678], [-4.417, -7.24, 12.118], [-5.947, -12.016, 11.994], [-6.105, -8.13, 12.174], [-2.077, -2.052, 12.179], [-3.126, -8.703, 12.432], [-5.03, -3.102, 12.538], [-5.509, -4.818, 12.732], [-4.348, -12.219, 12.827], [-2.732, -4.981, 12.979], [-1.067, -5.507, 13.105], [-4.18, -5.86, 13.432], [-0.953, -11.415, 13.353], [-2.873, -3.178, 14.164], [-3.19, -10.59, 14.089], [-0.602, -1.995, 14.011], [-1.263, -8.932, 14.07], [-5.203, -9.66, 15.068], [-5.655, -0.255, 15.409], [-2.686, -0.863, 15.083], [-5.963, -6.767, 15.258], [-4.846, -3.039, 15.502], [-3.086, -7.795, 15.453], [-1.467, -4.625, 15.679], [-1.566, -10.65, 15.9], [-0.857, -8.467, 16.601], [-0.929, -2.273, 16.408], [-3.903, -5.398, 16.179], [-3.822, -11.38, 16.552], [-2.966, -3.289, 17.651], [-2.943, -9.312, 17.941], [-1.783, -12.506, 17.773], [-1.838, -6.388, 17.701], [-4.769, -1.275, 17.765], [-4.861, -7.42, 17.7], [-5.887, -4.441, 17.729], [-5.848, -10.482, 17.878], [-3.866, -5.377, 18.81], [-3.819, -11.457, 19.003], [-0.817, -2.309, 18.792], [-0.8, -8.405, 19.009], [-5.89, -12.396, 20.105], [-5.919, -6.336, 20.126], [-4.807, -9.38, 20.257], [-4.767, -3.248, 20.006], [-1.741, -10.464, 20.255], [-1.791, -4.424, 19.988], [-2.895, -1.264, 20.132], [-2.913, -7.424, 20.168], [-0.792, -2.268, 21.122], [-0.838, -8.344, 21.433], [-3.782, -11.491, 21.505], [-3.896, -5.363, 21.311]]}, "structure_relaxed_in_r2scan": {"lattice_angstrom": [[-6.077, 0.0, 0.0], [0.0, -12.256, 0.0], [-2.379, -0.858, 37.956]], "species": ["Al", "Al", "Al", "Al", "Al", "Al", "Al", "Al", "Cu", "Cu", "Cu", "Cu", "Al", "Al", "Al", "Al", "Al", "Al", "O", "Al", "Al", "O", "O", "O", "O", "O", "O", "O", "O", "Ga", "Ga", "Ga", "O", "Ga", "O", "O", "O", "Ga", "Ga", "Ga", "Ga", "O", "O", "O", "O", "O", "O", "O", "O", "Ga", "Ga", "Ga", "Ga", "O", "O", "O", "O", "Ga", "Ga", "Ga", "Ga", "O", "O", "O", "O", "O", "O", "O", "O", "Ga", "Ga", "Ga", "Ga", "O", "O", "O", "O", "Ga", "Ga", "Ga", "Ga", "O", "O", "O", "O", "O", "O", "O", "O", "Ga", "Ga", "Ga", "Ga", "O", "O", "O", "O", "Ga", "Ga", "Ga", "Ga", "O", "O", "O", "O", "O", "O", "O", "O", "Ga", "Ga", "Ga", "Ga", "O", "O", "O", "O", "Ga", "Ga", "Ga", "Ga", "O", "O", "O", "O", "O", "O", "O", "O", "Ga", "Ga", "Ga", "Ga", "O", "O", "O", "O", "Ga", "Ga", "Ga", "Ga", "O", "O", "O", "O", "O", "O", "O", "O", "Ga", "Ga", "Ga", "Ga", "O", "O", "O", "O", "Ga", "Ga", "Ga", "Ga", "O", "O", "O", "O", "O", "O", "O", "O", "Ga", "Ga", "Ga", "Ga", "O", "O", "O", "Ga", "Ga", "O", "Ga", "Ga", "O", "O", "O", "O", "O", "O", "O", "O", "Al", "Al", "Al", "Al", "O", "Al", "O", "Al", "Al", "Al", "Cu", "Cu", "Cu", "Cu", "Al", "Al", "Al", "Al", "Al", "Al", "Al", "Al", "Cu", "Cu", "Cu", "Cu", "Al", "Al", "Al", "Al", "Al", "Al", "Al", "Al", "Cu", "Cu", "Cu", "Cu", "Al", "Al", "Al", "Al", "Al", "Al", "Al", "Al", "Cu", "Cu", "Cu", "Cu"], "cartesian_positions_angstrom": [[-0.411, -2.492, -15.646], [-3.564, -3.561, -15.655], [-5.243, -11.483, -15.586], [-0.412, -8.516, -15.517], [-5.527, -5.374, -15.537], [-2.357, -6.526, -15.386], [-2.38, -0.437, -15.565], [-3.382, -9.388, -15.389], [-4.399, -1.453, -14.572], [-4.489, -7.199, -14.145], [-0.484, -0.676, -13.982], [-1.397, -4.514, -14.08], [-5.412, -3.213, -13.195], [-2.431, -2.417, -13.473], [-6.178, -8.605, -12.929], [-3.219, -9.628, -12.806], [-5.9, -5.745, -12.641], [-3.196, -5.463, -12.696], [-3.269, -11.393, -12.525], [-4.578, -0.546, -12.185], [-1.811, -0.094, -12.18], [-1.64, -8.953, -11.997], [-4.717, -9.024, -11.914], [-2.887, -1.692, -11.794], [0.48, -2.109, -11.738], [-6.036, -5.996, -10.829], [-3.005, -5.913, -10.904], [-4.645, -12.179, -10.511], [-1.528, -12.078, -10.492], [-1.579, -8.991, -10.109], [-4.637, -9.0, -10.058], [-2.974, -2.691, -10.168], [-4.445, -3.758, -9.874], [0.099, -2.755, -10.072], [-1.462, -3.722, -10.033], [-3.1, -9.926, -9.771], [-6.151, -9.915, -9.682], [-1.498, -5.667, -9.695], [-4.504, -5.678, -9.661], [-3.096, -11.816, -9.408], [-0.031, -11.818, -9.379], [-1.532, -7.544, -8.935], [-4.553, -7.544, -8.908], [-3.042, -1.457, -8.768], [-0.014, -1.478, -8.728], [-6.08, -5.5, -8.198], [-3.02, -5.514, -8.198], [-4.569, -11.637, -8.007], [-1.538, -11.645, -7.996], [-6.072, -7.347, -7.461], [-3.028, -7.358, -7.461], [-4.57, -1.304, -7.371], [-1.531, -1.298, -7.375], [-3.031, -9.262, -7.089], [-4.57, -3.221, -7.087], [-1.532, -3.224, -7.119], [-6.068, -9.25, -7.059], [-0.014, -4.22, -6.824], [-3.05, -4.22, -6.832], [-1.51, -10.257, -6.778], [-4.551, -10.253, -6.772], [-4.549, -7.017, -6.28], [-3.05, -0.942, -6.241], [-1.514, -7.022, -6.281], [-0.01, -0.93, -6.234], [-4.555, -10.752, -5.014], [-3.039, -4.642, -5.034], [-1.519, -10.748, -5.014], [-0.004, -4.644, -5.03], [-4.557, -7.505, -4.484], [-3.038, -1.377, -4.484], [-1.519, -7.505, -4.484], [0.0, -1.377, -4.484], [-4.557, -2.371, -4.196], [-3.038, -8.498, -4.196], [-1.519, -2.371, -4.196], [0.0, -8.498, -4.196], [-4.557, -4.28, -3.866], [-3.038, -10.408, -3.866], [-1.519, -4.28, -3.866], [0.0, -10.408, -3.866], [-4.557, -6.171, -3.178], [-3.038, -0.043, -3.178], [-1.519, -6.171, -3.178], [0.0, -0.043, -3.178], [-4.557, -10.242, -2.462], [-3.038, -4.115, -2.462], [-1.519, -10.242, -2.462], [0.0, -4.115, -2.462], [-4.557, -12.133, -1.775], [-3.038, -6.005, -1.775], [-1.519, -12.133, -1.775], [0.0, -6.005, -1.775], [-4.557, -1.787, -1.445], [-3.038, -7.915, -1.445], [-1.519, -1.787, -1.445], [0.0, -7.915, -1.445], [-4.557, -8.908, -1.156], [-3.038, -2.78, -1.156], [-1.519, -8.908, -1.156], [0.0, -2.78, -1.156], [-4.557, -5.652, -0.616], [-3.038, -11.78, -0.616], [-1.519, -5.652, -0.616], [0.0, -11.78, -0.616], [-4.557, -9.376, 0.616], [-3.038, -3.248, 0.616], [-1.519, -9.376, 0.616], [0.0, -3.248, 0.616], [-4.557, -6.119, 1.156], [-3.038, -12.247, 1.156], [-1.519, -6.119, 1.156], [0.0, -12.247, 1.156], [-4.557, -0.985, 1.445], [-3.038, -7.113, 1.445], [-1.519, -0.985, 1.445], [0.0, -7.113, 1.445], [-4.557, -2.894, 1.775], [-3.038, -9.022, 1.775], [-1.519, -2.894, 1.775], [0.0, -9.022, 1.775], [-4.557, -4.785, 2.462], [-3.038, -10.913, 2.462], [-1.519, -4.785, 2.462], [0.0, -10.913, 2.462], [-4.557, -8.857, 3.178], [-3.038, -2.729, 3.178], [-1.519, -8.857, 3.178], [0.0, -2.729, 3.178], [-4.557, -10.747, 3.866], [-3.038, -4.619, 3.866], [-1.519, -10.747, 3.866], [0.0, -4.619, 3.866], [-4.557, -0.401, 4.196], [-3.038, -6.529, 4.196], [-1.519, -0.401, 4.196], [0.0, -6.529, 4.196], [-4.557, -7.522, 4.484], [-3.038, -1.394, 4.484], [-1.519, -7.522, 4.484], [0.0, -1.394, 4.484], [-4.558, -4.271, 5.035], [-3.042, -10.392, 5.02], [-1.52, -4.264, 5.025], [-0.004, -10.396, 5.022], [-4.549, -7.964, 6.266], [-3.056, -1.884, 6.249], [-1.517, -7.982, 6.248], [-0.023, -1.862, 6.274], [-3.058, -10.859, 6.79], [-0.022, -10.87, 6.793], [-1.513, -4.715, 6.802], [-4.559, -4.727, 6.819], [-6.078, -5.72, 7.082], [-4.575, -11.864, 7.068], [-1.544, -11.865, 7.093], [-3.032, -5.702, 7.133], [-6.073, -7.628, 7.411], [-3.028, -7.622, 7.411], [-4.58, -1.518, 7.417], [-1.553, -1.527, 7.429], [-6.078, -9.522, 8.076], [-3.034, -9.512, 8.078], [-1.542, -3.408, 8.138], [-4.591, -3.396, 8.138], [-3.093, -1.368, 8.778], [-1.518, -7.465, 8.778], [-4.568, -7.45, 8.868], [-0.036, -1.309, 8.897], [-4.491, -9.337, 9.491], [-1.465, -9.356, 9.491], [-3.203, -3.266, 9.566], [-0.124, -3.202, 9.574], [-4.51, -11.232, 9.76], [-6.086, -5.13, 9.829], [-1.527, -11.257, 9.827], [-3.032, 0.006, 10.0], [-1.539, -6.114, 10.05], [-3.114, -5.184, 9.986], [-6.046, -12.146, 10.142], [-4.625, -6.187, 10.282], [-6.003, -9.117, 10.642], [-2.946, -9.024, 10.646], [-1.713, -2.836, 10.689], [-4.74, -2.93, 10.787], [-1.055, -6.884, 11.652], [-3.218, -0.694, 11.704], [-4.381, -7.29, 12.005], [-5.939, -12.033, 11.998], [-6.045, -8.25, 12.173], [-2.242, -2.159, 12.247], [-3.001, -8.633, 12.37], [-5.093, -3.202, 12.562], [-5.502, -4.968, 12.58], [-4.323, -12.054, 12.885], [-2.668, -5.244, 12.862], [-1.017, -5.75, 13.12], [-4.177, -5.926, 13.409], [-1.098, -11.936, 13.371], [-3.018, -3.484, 14.053], [-3.08, -10.401, 13.986], [-0.749, -2.164, 14.056], [-1.217, -8.597, 14.136], [-5.175, -9.615, 14.87], [-5.522, -0.318, 15.313], [-2.802, -1.113, 15.195], [-5.892, -6.659, 15.328], [-4.878, -3.075, 15.42], [-3.117, -7.776, 15.489], [-1.381, -4.449, 15.609], [-1.455, -10.66, 15.732], [-0.8, -8.456, 16.572], [-0.808, -2.171, 16.469], [-3.793, -5.273, 16.123], [-3.744, -11.29, 16.433], [-2.905, -3.202, 17.65], [-2.873, -9.297, 17.907], [-1.752, -12.414, 17.739], [-1.799, -6.304, 17.646], [-4.708, -1.21, 17.728], [-4.794, -7.401, 17.716], [-5.836, -4.374, 17.712], [-5.814, -10.469, 17.824], [-3.826, -5.315, 18.756], [-3.773, -11.399, 18.923], [-0.752, -2.238, 18.784], [-0.752, -8.357, 18.954], [-5.834, -12.353, 20.08], [-5.883, -6.272, 20.076], [-4.742, -9.33, 20.207], [-4.707, -3.226, 20.014], [-1.69, -10.461, 20.184], [-1.772, -4.374, 19.966], [-2.847, -1.227, 20.067], [-2.858, -7.385, 20.102], [-0.739, -2.258, 21.069], [-0.762, -8.315, 21.36], [-3.78, -11.462, 21.437], [-3.856, -5.33, 21.276]]}}, {"contact_face": "(101)", "contact_strains_percent": [5.5, 2.1], "area_angstrom2": 74.5, "formula": "Al51Cu24Ga65O106", "electron_barrier_eV": -0.0, "hole_barrier_eV": 4.19, "interface_energy_J_per_m2": -2.09, "rough_electron_barriers_at_the_semiconductors_upper_and_lower_faces_from_the_field_in_its_middle_eV": [-0.26, 0.26], "k_mesh": [4, 2, 1], "largest_force_eV_per_angstrom": 0.056, "relaxation_settled": true, "thickest_mixed_layer_angstrom": 1.5, "contact_atoms": 75, "contact_atoms_over_3.6_angstrom_from_the_semiconductors": 46, "structure_from_the_learned_potential": {"lattice_angstrom": [[-1.519, 6.128, 0.0], [-12.153, 0.0, 0.0], [3.446, -1.933, 40.212]], "species": ["Cu", "Cu", "Al", "Cu", "Al", "Al", "Cu", "Al", "Al", "Cu", "Cu", "Al", "Al", "Al", "O", "Al", "Al", "Al", "Al", "O", "O", "O", "O", "O", "O", "O", "O", "Ga", "Ga", "Ga", "Ga", "O", "O", "O", "O", "Ga", "Ga", "Ga", "Ga", "O", "O", "O", "O", "O", "O", "O", "O", "Ga", "Ga", "Ga", "Ga", "O", "O", "O", "O", "Ga", "Ga", "Ga", "Ga", "O", "O", "O", "O", "O", "O", "O", "O", "Ga", "Ga", "Ga", "Ga", "O", "O", "O", "O", "Ga", "Ga", "Ga", "Ga", "O", "O", "O", "O", "O", "O", "O", "O", "Ga", "Ga", "Ga", "Ga", "O", "O", "O", "O", "Ga", "Ga", "Ga", "Ga", "O", "O", "O", "O", "O", "O", "O", "O", "Ga", "Ga", "Ga", "Ga", "O", "O", "O", "O", "Ga", "Ga", "Ga", "Ga", "O", "O", "O", "O", "O", "O", "O", "O", "Ga", "Ga", "Ga", "Ga", "O", "O", "O", "O", "Ga", "Ga", "Ga", "Ga", "O", "O", "O", "O", "O", "O", "O", "O", "Ga", "Ga", "Ga", "Ga", "O", "O", "O", "O", "Ga", "Ga", "Ga", "Ga", "O", "O", "O", "O", "O", "O", "O", "O", "Ga", "Ga", "Ga", "Ga", "O", "O", "Ga", "O", "Ga", "Ga", "O", "Ga", "O", "O", "O", "O", "O", "O", "O", "O", "Al", "Al", "Al", "Al", "Al", "O", "Al", "Cu", "Ga", "Cu", "Al", "Cu", "Al", "Cu", "Cu", "Al", "Cu", "Al", "Al", "Al", "Al", "Al", "Al", "Cu", "Cu", "Cu", "Al", "Al", "Al", "Al", "Al", "Al", "Cu", "Cu", "Cu", "Al", "Al", "Al", "Al", "Al", "Al", "Cu", "Cu", "Cu", "Al", "Al", "Al", "Al", "Al", "Al", "Cu", "Cu", "Cu", "Al", "Al", "Al", "Al", "Al", "Al"], "cartesian_positions_angstrom": [[-3.986, 0.66, -16.249], [-8.753, 2.604, -16.117], [-1.326, 0.632, -16.175], [-13.206, 4.702, -16.011], [-10.599, 4.437, -15.92], [-6.132, 2.046, -15.746], [-12.059, 2.552, -15.281], [-5.423, 4.481, -15.076], [-8.068, 0.557, -14.694], [-3.063, 4.934, -14.605], [-5.429, 0.124, -14.294], [-11.99, 0.49, -13.979], [-3.036, 0.852, -13.938], [-1.625, 3.109, -13.601], [-8.662, 0.112, -13.081], [-11.739, 5.609, -12.284], [-3.116, 5.096, -12.124], [-6.139, 5.234, -12.093], [-9.133, 5.24, -11.998], [-1.674, 3.947, -11.942], [-7.649, 4.248, -11.798], [-10.62, 4.22, -11.772], [-4.662, 4.211, -11.766], [-1.502, 0.036, -10.733], [-10.594, 0.11, -10.699], [-4.577, 0.115, -10.658], [-7.57, 0.12, -10.59], [-10.667, 3.35, -10.12], [-1.529, 3.296, -10.142], [-7.623, 3.349, -10.1], [-4.582, 3.323, -10.096], [-12.162, 2.31, -10.057], [-9.139, 2.356, -9.999], [-3.06, 2.316, -10.012], [-6.107, 2.351, -9.985], [-12.139, 0.414, -9.572], [-3.035, 0.421, -9.536], [-9.11, 0.467, -9.47], [-6.069, 0.461, -9.467], [-1.509, 4.654, -8.884], [-10.643, 4.67, -8.811], [-4.554, 4.668, -8.819], [-7.598, 4.67, -8.798], [-1.512, 0.618, -8.174], [-10.644, 0.622, -8.146], [-4.556, 0.628, -8.123], [-7.604, 0.631, -8.094], [-12.15, 4.836, -7.422], [-3.04, 4.842, -7.422], [-9.12, 4.845, -7.398], [-6.078, 4.849, -7.399], [-12.158, 2.912, -7.185], [-3.032, 2.92, -7.18], [-9.12, 2.923, -7.154], [-6.072, 2.929, -7.151], [-1.519, 1.928, -6.815], [-10.639, 1.939, -6.803], [-4.553, 1.95, -6.792], [-7.595, 1.958, -6.779], [-1.52, 5.196, -6.288], [-10.644, 5.208, -6.268], [-7.597, 5.21, -6.265], [-4.551, 5.213, -6.271], [-10.637, 1.481, -5.042], [-7.596, 1.48, -5.029], [-4.556, 1.481, -5.037], [-1.519, 1.482, -5.049], [-1.519, 4.751, -4.484], [-10.634, 4.751, -4.484], [-7.596, 4.751, -4.484], [-4.557, 4.751, -4.484], [-12.153, 3.757, -4.196], [-9.115, 3.757, -4.196], [-6.076, 3.757, -4.196], [-3.038, 3.757, -4.196], [-12.153, 1.848, -3.866], [-9.115, 1.848, -3.866], [-6.076, 1.848, -3.866], [-3.038, 1.848, -3.866], [-1.519, 6.085, -3.178], [-10.634, 6.085, -3.178], [-7.596, 6.085, -3.178], [-4.557, 6.085, -3.178], [-10.634, 2.013, -2.462], [-7.596, 2.013, -2.462], [-4.557, 2.013, -2.462], [-1.519, 2.013, -2.462], [-10.634, 0.123, -1.775], [-7.596, 0.123, -1.775], [-4.557, 0.123, -1.775], [-1.519, 0.123, -1.775], [-12.153, 4.341, -1.445], [-9.115, 4.341, -1.445], [-6.076, 4.341, -1.445], [-3.038, 4.341, -1.445], [-10.634, 3.348, -1.156], [-7.596, 3.348, -1.156], [-4.557, 3.348, -1.156], [-1.519, 3.348, -1.156], [-12.153, 0.476, -0.616], [-9.115, 0.476, -0.616], [-6.076, 0.476, -0.616], [-3.038, 0.476, -0.616], [-10.634, 2.88, 0.616], [-7.596, 2.88, 0.616], [-4.557, 2.88, 0.616], [-1.519, 2.88, 0.616], [-12.153, 0.008, 1.156], [-9.115, 0.008, 1.156], [-6.076, 0.008, 1.156], [-3.038, 0.008, 1.156], [-12.153, 5.143, 1.445], [-9.115, 5.143, 1.445], [-6.076, 5.143, 1.445], [-3.038, 5.143, 1.445], [-12.153, 3.233, 1.775], [-9.115, 3.233, 1.775], [-6.076, 3.233, 1.775], [-3.038, 3.233, 1.775], [-12.153, 1.343, 2.462], [-9.115, 1.343, 2.462], [-6.076, 1.343, 2.462], [-3.038, 1.343, 2.462], [-10.634, 3.399, 3.178], [-7.596, 3.399, 3.178], [-4.557, 3.399, 3.178], [-1.519, 3.399, 3.178], [-10.634, 1.509, 3.866], [-7.596, 1.509, 3.866], [-4.557, 1.509, 3.866], [-1.519, 1.509, 3.866], [-12.153, 5.727, 4.196], [-9.115, 5.727, 4.196], [-6.076, 5.727, 4.196], [-3.038, 5.727, 4.196], [-10.634, 4.734, 4.484], [-7.596, 4.734, 4.484], [-4.557, 4.734, 4.484], [-1.519, 4.734, 4.484], [-12.15, 1.88, 5.052], [-9.117, 1.87, 5.056], [-6.078, 1.864, 5.054], [-3.037, 1.878, 5.052], [-10.632, 4.283, 6.283], [-7.6, 4.28, 6.274], [-4.555, 4.256, 6.266], [-1.518, 4.26, 6.273], [-6.073, 1.4, 6.809], [-3.033, 1.419, 6.807], [-9.119, 1.421, 6.813], [-12.152, 1.434, 6.811], [-1.512, 0.432, 7.166], [-4.545, 0.423, 7.181], [-10.642, 0.435, 7.202], [-7.603, 0.438, 7.21], [-6.075, 4.62, 7.391], [-3.039, 4.628, 7.389], [-12.157, 4.631, 7.399], [-9.109, 4.64, 7.411], [-6.084, 2.732, 8.137], [-9.112, 2.743, 8.16], [-12.144, 2.751, 8.17], [-3.039, 2.728, 8.178], [-4.524, 4.788, 8.796], [-7.599, 4.826, 8.828], [-1.541, 4.796, 8.83], [-10.645, 4.842, 8.848], [-7.576, 2.942, 9.526], [-4.547, 2.919, 9.532], [-10.652, 2.978, 9.548], [-1.54, 2.946, 9.582], [-1.511, 1.043, 9.921], [-4.576, 1.025, 9.981], [-3.04, 0.051, 9.976], [-10.62, 1.092, 10.004], [-12.131, 0.079, 9.992], [-9.109, 0.092, 10.062], [-7.568, 1.046, 10.097], [-7.585, 6.132, 10.135], [-6.044, 3.332, 10.655], [-9.114, 3.317, 10.69], [-12.191, 3.347, 10.75], [-3.057, 3.103, 10.845], [-4.544, 5.477, 11.713], [-1.513, 5.522, 11.738], [-7.506, 5.234, 11.831], [-10.676, 5.368, 11.816], [-9.065, 4.291, 12.131], [-5.89, 4.308, 12.113], [-12.304, 4.407, 12.149], [-3.153, 2.604, 12.549], [-3.042, 5.87, 12.652], [-1.725, 1.517, 12.835], [-10.517, 6.169, 13.593], [-6.615, 0.15, 13.769], [-10.426, 2.214, 13.676], [-5.22, 2.71, 13.848], [-0.851, 2.204, 14.283], [-9.274, 4.085, 14.513], [-7.566, 2.24, 14.394], [-11.8, 4.245, 14.586], [-2.185, 4.598, 14.627], [-4.628, 4.97, 14.772], [-4.71, 0.724, 15.059], [-7.238, 4.694, 15.552], [-11.124, 0.297, 15.287], [-3.161, 2.489, 15.515], [-5.603, 2.826, 16.501], [-1.328, 0.752, 16.486], [-10.344, 5.109, 16.468], [-6.777, 0.629, 16.589], [-3.485, 4.516, 16.909], [-11.097, 2.595, 16.445], [-5.542, 6.183, 17.296], [-13.122, 4.125, 16.925], [-8.647, 2.324, 16.983], [-7.723, 4.602, 18.275], [-3.124, 2.479, 18.318], [-10.743, 0.529, 18.053], [-9.693, 6.258, 18.514], [-5.129, 4.091, 18.659], [-12.692, 2.099, 18.461], [-6.124, 1.659, 18.94], [-3.07, 5.774, 19.028], [-10.653, 3.696, 18.807], [-8.75, 2.133, 19.958], [-5.731, 6.179, 20.104], [-1.094, 4.112, 19.891], [-11.244, 5.793, 20.276], [-6.698, 3.717, 20.418], [-2.133, 1.68, 20.418], [-8.713, 5.398, 20.785], [-4.118, 3.332, 20.906], [-11.742, 1.311, 20.685], [-10.763, 3.632, 21.713], [-6.201, 1.594, 21.842], [-3.173, 5.748, 21.873], [-12.796, 5.38, 22.054], [-8.295, 3.263, 22.174], [-3.659, 1.227, 22.325], [-9.206, 0.894, 22.471], [-6.116, 4.878, 22.573], [-1.46, 2.922, 22.434], [-11.881, 1.115, 23.967], [-8.636, 5.134, 23.797], [-4.39, 3.161, 23.883]]}, "structure_relaxed_in_r2scan": {"lattice_angstrom": [[-1.519, 6.128, 0.0], [-12.153, 0.0, 0.0], [3.406, -1.755, 40.219]], "species": ["Cu", "Cu", "Al", "Cu", "Al", "Al", "Cu", "Al", "Al", "Cu", "Cu", "Al", "Al", "Al", "O", "Al", "Al", "Al", "Al", "O", "O", "O", "O", "O", "O", "O", "O", "Ga", "Ga", "Ga", "Ga", "O", "O", "O", "O", "Ga", "Ga", "Ga", "Ga", "O", "O", "O", "O", "O", "O", "O", "O", "Ga", "Ga", "Ga", "Ga", "O", "O", "O", "O", "Ga", "Ga", "Ga", "Ga", "O", "O", "O", "O", "O", "O", "O", "O", "Ga", "Ga", "Ga", "Ga", "O", "O", "O", "O", "Ga", "Ga", "Ga", "Ga", "O", "O", "O", "O", "O", "O", "O", "O", "Ga", "Ga", "Ga", "Ga", "O", "O", "O", "O", "Ga", "Ga", "Ga", "Ga", "O", "O", "O", "O", "O", "O", "O", "O", "Ga", "Ga", "Ga", "Ga", "O", "O", "O", "O", "Ga", "Ga", "Ga", "Ga", "O", "O", "O", "O", "O", "O", "O", "O", "Ga", "Ga", "Ga", "Ga", "O", "O", "O", "O", "Ga", "Ga", "Ga", "Ga", "O", "O", "O", "O", "O", "O", "O", "O", "Ga", "Ga", "Ga", "Ga", "O", "O", "O", "O", "Ga", "Ga", "Ga", "Ga", "O", "O", "O", "O", "O", "O", "O", "O", "Ga", "Ga", "Ga", "Ga", "O", "O", "Ga", "O", "Ga", "Ga", "O", "Ga", "O", "O", "O", "O", "O", "O", "O", "O", "Al", "Al", "Al", "Al", "Al", "O", "Al", "Cu", "Ga", "Cu", "Al", "Cu", "Al", "Cu", "Cu", "Al", "Cu", "Al", "Al", "Al", "Al", "Al", "Al", "Cu", "Cu", "Cu", "Al", "Al", "Al", "Al", "Al", "Al", "Cu", "Cu", "Cu", "Al", "Al", "Al", "Al", "Al", "Al", "Cu", "Cu", "Cu", "Al", "Al", "Al", "Al", "Al", "Al", "Cu", "Cu", "Cu", "Al", "Al", "Al", "Al", "Al", "Al"], "cartesian_positions_angstrom": [[-4.0, 0.553, -16.202], [-8.606, 2.53, -16.118], [-1.28, 0.62, -16.154], [-13.162, 4.744, -15.998], [-10.477, 4.329, -15.92], [-6.075, 2.023, -15.752], [-12.107, 2.587, -15.266], [-5.368, 4.439, -14.957], [-7.98, 0.494, -14.688], [-3.025, 4.895, -14.596], [-5.473, 0.06, -14.233], [-12.067, 0.563, -13.921], [-3.003, 0.827, -13.937], [-1.643, 3.091, -13.575], [-8.702, 0.234, -13.082], [-11.736, 5.712, -12.316], [-3.14, 5.125, -12.14], [-6.168, 5.248, -12.116], [-9.086, 5.326, -12.097], [-1.752, 3.93, -11.897], [-7.658, 4.256, -11.731], [-10.605, 4.304, -11.8], [-4.677, 4.24, -11.712], [-1.505, 0.028, -10.692], [-10.593, 0.112, -10.674], [-4.58, 0.11, -10.632], [-7.572, 0.131, -10.597], [-10.667, 3.394, -10.194], [-1.545, 3.306, -10.146], [-7.636, 3.354, -10.103], [-4.591, 3.326, -10.098], [-12.159, 2.342, -10.022], [-9.161, 2.374, -9.949], [-3.071, 2.324, -9.916], [-6.116, 2.363, -9.91], [-12.137, 0.433, -9.585], [-3.037, 0.419, -9.549], [-9.107, 0.473, -9.494], [-6.073, 0.46, -9.488], [-1.512, 4.657, -8.849], [-10.643, 4.67, -8.803], [-4.559, 4.667, -8.784], [-7.604, 4.67, -8.765], [-1.511, 0.621, -8.146], [-10.648, 0.624, -8.126], [-4.566, 0.627, -8.094], [-7.612, 0.636, -8.082], [-12.152, 4.847, -7.441], [-3.038, 4.856, -7.432], [-9.123, 4.855, -7.416], [-6.082, 4.864, -7.405], [-12.16, 2.928, -7.128], [-3.035, 2.938, -7.105], [-9.121, 2.938, -7.095], [-6.075, 2.946, -7.084], [-1.521, 1.935, -6.814], [-10.64, 1.945, -6.809], [-4.556, 1.954, -6.793], [-7.597, 1.963, -6.784], [-1.519, 5.204, -6.269], [-10.645, 5.21, -6.255], [-7.603, 5.222, -6.244], [-4.551, 5.224, -6.252], [-10.637, 1.496, -5.025], [-7.596, 1.494, -5.012], [-4.556, 1.495, -5.017], [-1.518, 1.495, -5.028], [-1.519, 4.751, -4.484], [-10.634, 4.751, -4.484], [-7.596, 4.751, -4.484], [-4.557, 4.751, -4.484], [-12.153, 3.757, -4.196], [-9.115, 3.757, -4.196], [-6.076, 3.757, -4.196], [-3.038, 3.757, -4.196], [-12.153, 1.848, -3.866], [-9.115, 1.848, -3.866], [-6.076, 1.848, -3.866], [-3.038, 1.848, -3.866], [-1.519, 6.085, -3.178], [-10.634, 6.085, -3.178], [-7.596, 6.085, -3.178], [-4.557, 6.085, -3.178], [-10.634, 2.013, -2.462], [-7.596, 2.013, -2.462], [-4.557, 2.013, -2.462], [-1.519, 2.013, -2.462], [-10.634, 0.123, -1.775], [-7.596, 0.123, -1.775], [-4.557, 0.123, -1.775], [-1.519, 0.123, -1.775], [-12.153, 4.341, -1.445], [-9.115, 4.341, -1.445], [-6.076, 4.341, -1.445], [-3.038, 4.341, -1.445], [-10.634, 3.348, -1.156], [-7.596, 3.348, -1.156], [-4.557, 3.348, -1.156], [-1.519, 3.348, -1.156], [-12.153, 0.476, -0.616], [-9.115, 0.476, -0.616], [-6.076, 0.476, -0.616], [-3.038, 0.476, -0.616], [-10.634, 2.88, 0.616], [-7.596, 2.88, 0.616], [-4.557, 2.88, 0.616], [-1.519, 2.88, 0.616], [-12.153, 0.008, 1.156], [-9.115, 0.008, 1.156], [-6.076, 0.008, 1.156], [-3.038, 0.008, 1.156], [-12.153, 5.143, 1.445], [-9.115, 5.143, 1.445], [-6.076, 5.143, 1.445], [-3.038, 5.143, 1.445], [-12.153, 3.233, 1.775], [-9.115, 3.233, 1.775], [-6.076, 3.233, 1.775], [-3.038, 3.233, 1.775], [-12.153, 1.343, 2.462], [-9.115, 1.343, 2.462], [-6.076, 1.343, 2.462], [-3.038, 1.343, 2.462], [-10.634, 3.399, 3.178], [-7.596, 3.399, 3.178], [-4.557, 3.399, 3.178], [-1.519, 3.399, 3.178], [-10.634, 1.509, 3.866], [-7.596, 1.509, 3.866], [-4.557, 1.509, 3.866], [-1.519, 1.509, 3.866], [-12.153, 5.727, 4.196], [-9.115, 5.727, 4.196], [-6.076, 5.727, 4.196], [-3.038, 5.727, 4.196], [-10.634, 4.734, 4.484], [-7.596, 4.734, 4.484], [-4.557, 4.734, 4.484], [-1.519, 4.734, 4.484], [-12.149, 1.866, 5.03], [-9.116, 1.855, 5.035], [-6.077, 1.851, 5.03], [-3.037, 1.864, 5.028], [-10.627, 4.273, 6.262], [-7.596, 4.268, 6.252], [-4.552, 4.249, 6.245], [-1.512, 4.253, 6.253], [-6.071, 1.393, 6.806], [-3.031, 1.408, 6.803], [-9.116, 1.417, 6.817], [-12.148, 1.427, 6.812], [-1.508, 0.412, 7.085], [-4.544, 0.403, 7.101], [-10.638, 0.416, 7.128], [-7.6, 0.42, 7.135], [-6.072, 4.605, 7.404], [-3.033, 4.614, 7.396], [-12.149, 4.616, 7.411], [-9.103, 4.626, 7.422], [-6.076, 2.727, 8.104], [-9.103, 2.741, 8.138], [-12.133, 2.748, 8.138], [-3.031, 2.726, 8.138], [-4.515, 4.785, 8.769], [-7.59, 4.821, 8.79], [-1.531, 4.792, 8.799], [-10.634, 4.84, 8.817], [-7.566, 2.94, 9.552], [-4.529, 2.899, 9.537], [-10.638, 2.976, 9.574], [-1.53, 2.933, 9.593], [-1.492, 1.022, 9.827], [-4.557, 0.992, 9.887], [-3.014, 0.03, 10.004], [-10.607, 1.074, 9.925], [-12.119, 0.062, 10.016], [-9.097, 0.074, 10.089], [-7.554, 1.027, 10.017], [-7.565, 6.117, 10.148], [-6.019, 3.314, 10.619], [-9.102, 3.327, 10.682], [-12.18, 3.342, 10.713], [-3.045, 3.053, 10.807], [-4.504, 5.425, 11.693], [-1.518, 5.468, 11.706], [-7.464, 5.182, 11.757], [-10.67, 5.341, 11.775], [-9.008, 4.279, 12.182], [-5.87, 4.259, 12.137], [-12.299, 4.355, 12.181], [-3.176, 2.561, 12.552], [-3.02, 5.823, 12.706], [-1.722, 1.486, 12.778], [-10.582, 6.131, 13.581], [-6.765, 0.08, 14.014], [-10.503, 2.176, 13.663], [-5.231, 2.662, 13.846], [-0.901, 2.176, 14.267], [-9.304, 4.009, 14.52], [-7.606, 2.252, 14.311], [-11.836, 4.216, 14.583], [-2.231, 4.578, 14.642], [-4.707, 4.922, 14.803], [-4.741, 0.673, 15.088], [-7.312, 4.642, 15.654], [-11.186, 0.253, 15.294], [-3.195, 2.472, 15.493], [-5.632, 2.768, 16.492], [-1.35, 0.775, 16.52], [-10.298, 5.071, 16.49], [-6.747, 0.586, 16.687], [-3.479, 4.513, 16.906], [-11.174, 2.552, 16.457], [-5.593, 6.147, 17.322], [-13.126, 4.15, 16.947], [-8.704, 2.267, 16.936], [-7.801, 4.545, 18.327], [-3.102, 2.479, 18.31], [-10.751, 0.512, 18.075], [-9.736, 6.291, 18.548], [-5.12, 4.043, 18.632], [-12.685, 2.128, 18.507], [-6.136, 1.635, 18.988], [-3.091, 5.761, 19.03], [-10.667, 3.757, 18.858], [-8.744, 2.194, 19.995], [-5.719, 6.158, 20.129], [-1.079, 4.145, 19.965], [-11.261, 5.874, 20.342], [-6.678, 3.728, 20.44], [-2.103, 1.704, 20.413], [-8.714, 5.431, 20.784], [-4.094, 3.357, 20.867], [-11.725, 1.394, 20.771], [-10.749, 3.744, 21.8], [-6.184, 1.607, 21.874], [-3.17, 5.768, 21.869], [-12.831, 5.408, 22.098], [-8.257, 3.352, 22.237], [-3.615, 1.29, 22.285], [-9.249, 1.025, 22.498], [-6.116, 4.93, 22.611], [-1.479, 2.934, 22.506], [-11.884, 1.228, 23.98], [-8.66, 5.406, 23.732], [-4.299, 3.25, 23.858]]}}], "notes_on_the_results": {"notes": ["in cells 2, 3 and 4 one or more of the contact's atoms have at least four O neighbours, as in their oxide, which the mixed layer's thickness can miss; the barrier is that of this reacted interface", "in cells 1, 2, 3 and 4 the two interfaces together hold much more O than the semiconductor's formula gives, as the search could add and remove atoms; a real contact with less O to draw on could have another barrier", "at electron barriers under 0.31 eV the Fermi level is inside r²SCAN's own conduction band, whose electrons may hold the barrier up", "in 1 of its 4 cells the two crystals have mixed, so the interface isn't abrupt: the barrier there is that of the mixed layer found, and not of the contact's own crystal and face, and the interface energy includes the heat of that reaction, as far as this thin cell and short search let it go", "the search could add or remove atoms at the chemical potentials given, as if from a reservoir, and the interface energy includes what that gained; had the two crystals been their only source, with pure elements left over, the same cells would give −0.51 J/m², or less if those elements reacted in turn", "the valence edge is the highest level on the k-mesh, without spin–orbit coupling, so the gap and the hole barrier may be a little over this method's converged values"]}, "run_times": ["structure search with the learned potential PET-MAD, 5 runs (186 to 246 atoms): 923 to 1,522 s each on 16 vCPUs (AMD EPYC).", "r²SCAN relaxation, 4 runs (186 to 246 atoms): 223 to 585 s each on 16 vCPUs (Intel Xeon).", "r²SCAN single point (186 atoms): 1,737 s on 16 vCPUs (Intel Xeon).", "r²SCAN single point, 3 runs (238 to 246 atoms): 224 to 504 s each on 16 vCPUs (Intel Xeon)."]}